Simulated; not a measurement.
{"formula": "Sc2In3PuTe6", "space_group": "C2/m", "property": "refractive index and optical absorption", "method": {"name": "r²SCAN+rVV10 by independent particles, moved to HSE06's gap, without excitons, local fields, phonons or spin–orbit coupling", "program": "dft", "known_error": "We have no test on magnets, and in our tests on 54 other crystals with direct gaps over 1.2 eV, it missed the refractive index measured below the gap by 3% on average."}, "notes": ["In a magnet one shift for all transitions is crude, and those within an ion's own shell, which colour many such crystals, are missing. With Pu, spin–orbit coupling could lower the edge by anything from almost nothing to about 1.2 eV, and no value from this spectrum is corrected for that. If p, d or f levels of Pu and Te form a band edge, spin–orbit coupling mixes them, which can brighten a weak or forbidden transition, though not one that parity forbids, and can shrink the spread between polarisations. r²SCAN+rVV10 misplaces the f levels of Pu, so the transitions from or to them are unreliable.", "Spin–orbit coupling, which is left out, splits a partly filled f shell, and may change the gap and this spectrum markedly.", "The onsets share the error of HSE06's gap. We have no test on such magnets, and in our tests on four magnetic dioxides of actinides HSE06 missed the measured gap by 0.3 eV on average.", "The remaining notes are on the crystal's structure and ground state.", "A partly filled 5f shell has several states in r²SCAN, and a calculation can end in one that is up to 0.1 eV per atom above the lowest, with another gap and another ranking of the magnetic orders.", "r²SCAN+rVV10 can choose the wrong magnetic order, or give one to a crystal that really has none."], "caution": "The crystal's structure or ground state is in some doubt; see the notes after the results.", "structure": {"cell": {"a": 7.481, "b": 12.866, "c": 8.244, "beta": 107.39}, "sites": [["Sc", "4g", 0, 0.1677, 0], ["In", "2c", 0, 0, 0.5], ["In", "4h", 0, 0.3385, 0.5], ["Pu", "2b", 0, 0.5, 0], ["Te", "4i", 0.2188, 0, 0.2121], ["Te", "8j", 0.2485, 0.325, 0.2185]], "relaxed_in": "r²SCAN+rVV10", "starting_structure": "a calculated one from the Alexandria database"}, "values": {"refractive_index_at_long_wavelengths": 4.11, "electronic_permittivity": 16.9, "refractive_index_at_589_nm": 4.15, "refractive_index_at_589_nm_by_polarisation": {"along b": 3.94, "at 40° from c": 4.12, "at 22° from a": 4.36}, "birefringence_at_long_wavelengths": 0.173, "birefringence_at_589_nm": 0.422, "abbe_number": null, "onset_of_direct_absorption_at_1_per_μm_eV": 0.49, "onset_above_band_gap_eV": 0.17, "onset_of_direct_absorption_at_10_per_μm_eV": 0.6, "direct_absorption_at_589_nm_per_μm": 25, "efficiency_of_an_ideal_solar_cell_0.5_μm_thick_by_direct_absorption_percent": 5.8}, "ground_state": {"method": "r²SCAN+rVV10", "program": "dft", "energy_above_hull_meV_per_atom": 40, "magnetic_order": "antiferromagnetic"}, "notes_on_the_results": {"notes": ["Every transition is moved up by 0.11 eV, which makes the least direct gap 0.40 eV, as in HSE06. The band gap in HSE06 is 0.32 eV, and without phonons nothing is absorbed between the two.", "The transition across r²SCAN+rVV10's least direct gap is forbidden or nearly so: its Kane energy 2|p|²/m is under 0.01 eV. The first transition at that point whose mean Kane energy is 1 eV or more lies 2.33 eV higher.", "Some polarisation reaches 1 per μm at 0.46 eV, and at 0.56 eV all of them do, a spread of 0.10 eV. The first polarisation lies at 7° from a and the last along c, 80° apart.", "Up to 7 eV, the mean ε₂, smoothed by 0.1 eV, has peaks of 11 at 0.7 eV and 16 at 2.9 eV.", "Light of 589 nm lies above the direct gap, so the index there is the real part of a complex one, which we haven't tested and which can change fast with the wavelength. The mean index doesn't rise from 656 nm to 486, where it is 4.17 and 4.02, so it has no Abbe number.", "Sunlight (AM1.5G) offers 68.7 mA/cm² above the band gap of 0.32 eV, of which a film 500 nm thick on a mirror, with no reflection at its front, absorbs 66.1 by direct transitions. With only the radiative loss of a perfect absorber with that gap, a film's efficiency would be 5.8%.", "The remaining notes are on the crystal's structure and ground state.", "The ground state's moments on plutonium are the spins alone, without the orbital moments that spin–orbit coupling brings. The real moments on plutonium, and their order, may be quite different, or they may vanish.", "The ground state's band edges weren't searched for again with spin–orbit coupling, so its gap with that may be too wide.", "In r²SCAN+rVV10, a gap as narrow as this crystal's is often half the real one, or less."]}, "run_times": {"this_property": ["HSE06 single point with band energies, 3 runs (24 atoms, 12 k-points, spin-polarised): from 22 min to 2.3 h (both of those: bands at 4 k-points) on 32 vCPUs (Intel Xeon), summing to 3.0 h.", "PBEsol+U single point, 2 runs (24 atoms, 4 k-points, spin-polarised): 52 s to 3.8 min each on 4 vCPUs (Intel Xeon).", "PBEsol+U search for the lowest filling of the orbitals (24 atoms, 4 k-points, spin-polarised, light settings): 6.5 min on 16 vCPUs (Intel Xeon).", "r²SCAN+rVV10 single point with independent-particle optics, 2 runs (24 atoms, 147 k-points, spin-polarised): 8.7 min (1 k-point for the optics, 76 empty bands) and 3.5 h (175 empty bands, k·p interpolation between the k-points) on 16 vCPUs (Intel Xeon).", "Together these used 157 vCPU-hours."]}}